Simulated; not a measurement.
{"formula": "Hf2RuIn", "space_group": "P4/mmm", "property": "Bader charges", "method": {"name": "r²SCAN, with Bader's analysis of the density", "program": "our DFT code", "known_error": "In our tests on over 100 crystals, our DFT code's and VASP's mean charges of an element differed by 0.01 e in the median, and by about 0.3 e at most, in perchlorates, where our DFT code's match a calculation with all the electrons."}, "notes": ["A Bader charge is not an oxidation state: in a salt it's usually smaller, and in an alloy it also counts how the atoms share the space.", "Our own script averages the atoms' charges, and gives any maximum of the density on a bond between two like atoms of a non-metal or metalloid to those atoms.", "Electrons between the atoms, as in an electride, count as an atom's unless the density has a maximum there.", "The values leave out spin–orbit coupling."], "structure": {"cell": {"a": 3.136, "c": 7.912}, "sites": [["Hf", "2g", 0, 0, 0.2103], ["Ru", "1c", 0.5, 0.5, 0], ["In", "1d", 0.5, 0.5, 0.5]], "relaxed_in": "r²SCAN", "starting_structure": "a calculated one from the Alexandria database"}, "values": {"mean_charges_e": {"Hf": 1.26, "Ru": -1.68, "In": -0.84}, "mean_basin_volumes_Å3": {"Hf": 15.5, "Ru": 21.3, "In": 25.6}}, "ground_state": {"method": "r²SCAN", "program": "our DFT code", "energy_above_hull_meV_per_atom": 101, "magnetic_order": "none"}, "run_times": {"this_property": ["Our DFT code, r²SCAN single point with Bader charges (4 atoms, 2,700 k-points): 40 s on 4 vCPUs (Intel Xeon)."]}}